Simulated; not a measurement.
{"formula": "GaAlAs2", "space_group": "P-4m2", "property": "point defect", "of": {"defect": "Co on Ga's site"}, "method": {"name": "HSE06 supercell at one k-point, with the atoms relaxed from where r²SCAN left them after a search in PBEsol, and corrected for its size, with r²SCAN's changes of energy in a larger supercell of 96 atoms", "program": "VASP 6.6.1, with our DFT code for the band gap and the permittivities, and pydefect 0.10.1 for the correction", "known_error": "Twelve levels of V to Ni in five semiconductors, none an oxide or halide, lay 0.2 eV too near the valence band on average and up to 0.75; those tests had no larger supercell and no relaxation in the hybrid."}, "notes": ["Charges from +2 to −4 were calculated, in a supercell of 48 atoms whose images lie 10.6 Å apart. There, at one mean-value k-point, away from Γ, VASP relaxed 34 defect structures with PBEsol, and then, with r²SCAN, the best at each charge that the defect held. A relaxation stops, often at its first step in the second functional, once it is predicted to gain under 4 meV more in the first or 8 meV in the second, and that gain is counted. One that runs out of steps may have up to 50 meV left. The size correction (after Kumagai and Oba) uses a static permittivity of 11.7 to 11.8 by axis.", "Where Co has a partly filled d or f shell, its levels are less sure, since its starting structures and spins are r²SCAN's, and a hybrid too can misplace such a shell.", "An electron that might trap itself beside it wasn't sought. Only the nearest neighbours are listed, so longer bonds may be left out.", "The remaining notes are on the crystal's structure and ground state.", "The gap in r²SCAN is typically 20 to 30% too narrow, by our tests."], "caution": "Some of these results are doubtful; see the notes after them.", "structure": {"cell": {"a": 4.013, "c": 5.668}, "sites": [["Ga", "1a", 0, 0, 0], ["Al", "1c", 0.5, 0.5, 0.5], ["As", "2g", 0, 0.5, 0.2507]], "relaxed_in": "r²SCAN", "starting_structure": "an ordered model of a disordered alloy, made by putting other elements into a structure from the Materials Project or the Crystallography Open Database and relaxing it with the learned potential PET-OMat"}, "values": {"host_band_gap_eV": 1.84, "stable_charges": [0, -1], "transition_levels": [{"charges": "0/-1", "above_valence_band_eV": null, "below_conduction_band_eV": null}]}, "ground_state": {"method": "r²SCAN", "program": "our DFT code", "energy_above_hull_meV_per_atom": 4, "magnetic_order": "none"}, "notes_on_the_results": {"notes": ["VASP then relaxed the perfect cell and seven of the defect's structures in HSE06, on the same lattice. The perfect cell's atoms hardly moved. The valence-band top is the perfect cell's highest level, moved by r²SCAN's step from its k-point to the true top, and the gap of 1.8 eV is HSE06's by our DFT code.", "A carrier is widely spread in the hybrid. In so small a cell its exchange with itself and the size correction then make its level too deep, so that isn't settled. In our tests such acceptors came out 0.15 to 0.35 eV deeper than measured.", "With r²SCAN, VASP also relaxed the states that are stable or nearly so in a larger supercell, of 96 atoms whose images lie 13.9 Å apart, and corrected them likewise. That changed their energies by −0.01 eV at +2, +0.12 eV at 0, +0.01 eV at −1 and −0.03 eV at −2. HSE06 wasn't run in that cell, and its energies at those charges are given the same changes. A still larger cell might move a level by up to as much again, either way.", "As the Fermi level rises through the gap, the defect's charge goes from 0 to −1. (0/−1) isn't settled, and came out 0.26 eV above the valence-band top and 1.59 eV below the conduction-band bottom. No positive state was found to be stable in the gap.", "Counting from the valence-band top, the study from r²SCAN's energies, in the same gap, has (0/−1) at 0.22 eV.", "At a charge of 0, with two unpaired electrons and 85% of the atoms' spin on one Co, it has 4 As at 2.41 Å, where Ga had 4 As at 2.46 Å. At a charge of −1, with three unpaired electrons and 93% of the atoms' spin on one Co, it has 4 As at 2.43 Å, where Ga had 4 As at 2.46 Å.", "In HSE06 some of the charge is in a band at a charge of −3, so that state is left out.", "The defect's own relaxation in HSE06 gained 0.01 eV at +2, 0.08 eV at 0, 0.04 eV at −1, 0.04 eV at −2 and 0.01 eV at −4. At a charge of 0 a carrier has a wide orbital, which in so small a cell gains up to 0.12 eV too much by exchange with itself, so it may be bound that much less.", "The following capture's numbers are only for information, and aren't settled, since its level isn't. At a charge of 0 the defect can capture an electron from the conduction-band bottom, which frees 1.59 eV. The atoms then move, by 0.9 amu^½ Å in mass-weighted distance, and give 0.10 eV to phonons, so the emission peaks at 1.49 eV. Of that relaxation, 0.04 eV is the correction for the cell's size, mostly for the ions' polarisation beyond it. The motion and its forces are only those within the cell. They relax too little within the cell for the phonons' energy to be told from noise, but by a classical estimate the band is 0.17 eV wide at half its height at 300 K. As it came, that energy is 33 meV, for a Huang–Rhys factor of 3.1, which is only for information. The two states' parabolas cross 5.5 eV up, which is the classical barrier to capture without light. Any error in HSE06's gap passes into these energies.", "These further numbers aren't settled. A state at a charge of +1 isn't counted, since a carrier is held only weakly or loosely, and a distortion that wasn't calculated might trap it. If it is counted, then by HSE06's own states, at +2, +1, 0, −1, −2, −3 and −4, the uncounted state at a charge of +1 misses being stable by 0.03 eV. The energy of so spread a hole depends on the cell. At its one k-point, the perfect crystal's highest filled level lies 0.13 eV below the valence-band top, and the hole gains up to 0.12 eV by exchange with itself.", "Another form of this crystal is 1 meV per atom lower, so this one may be unstable to a distortion that this supercell can't hold."]}, "run_times": {"this_property": ["Our DFT code, r²SCAN single point (4 atoms, 96 k-points): 5 s on 4 vCPUs (AMD EPYC).", "Our DFT code, HSE06 single point with band energies (4 atoms, 245 k-points, bands at 2 k-points): 21 s on 16 vCPUs (AMD EPYC).", "Our DFT code, r²SCAN single point with band energies (4 atoms, 245 k-points, bands at 4 k-points): 5 s on 4 vCPUs (AMD EPYC).", "Our DFT code, r²SCAN DFPT Γ-point phonons, permittivity and Born charges with their ground state (4 atoms, 150 k-points, 968-point k-mesh for the density and further k-points of its own for the field's response): 52 s on 4 vCPUs (AMD EPYC).", "pydefect, finite-size charge corrections, 50 runs: 2 to 3 s each on 4 vCPUs, summing to 2.0 min.", "Its runs, timed or not, include those on the perfect crystal, and the semilocal search for the defect's structures."]}}